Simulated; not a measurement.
{"formula": "Mo3CrB4", "space_group": "Imm2", "property": "Bader charges", "method": {"name": "r²SCAN, with Bader's analysis of the density", "program": "our DFT code", "known_error": "In our tests on over 100 crystals, our DFT code's and VASP's mean charges of an element differed by 0.01 e in the median, and by about 0.3 e at most, in perchlorates, where our DFT code's match a calculation with all the electrons."}, "notes": ["Sites are numbered by element in the order of the structure's list, and are given only where an element's atoms differ by 0.05 e or more.", "A Bader charge is not an oxidation state: in a salt it's usually smaller, and in an alloy it also counts how the atoms share the space.", "Our own script averages the atoms' charges, and gives any maximum of the density on a bond between two like atoms of a non-metal or metalloid to those atoms.", "Electrons between the atoms, as in an electride, count as an atom's unless the density has a maximum there.", "The remaining notes are on the crystal's structure and ground state.", "r²SCAN puts the magnetic metals Cr, Fe and Co too low in energy beside many of their compounds, so one that has been made can seem unstable, most of all where that element is among its competing phases.", "r²SCAN can give a metal moments that are too large, or that the real one lacks, and can choose the wrong order."], "values": {"mean_charges_e": {"Mo": 0.73, "Cr": 0.91, "B": -0.77}, "charges_of_unlike_sites_e": {"B1": -0.75, "B2": -0.81, "B3": -0.76, "B4": -0.78}, "mean_basin_volumes_Å3": {"Mo": 12.5, "Cr": 9.1, "B": 8.2}}, "structure": {"cell": {"a": 3.08, "b": 3.09, "c": 16.667}, "sites": [["Mo", "2a", 0, 0, 0], ["Mo", "2a", 0, 0, 0.3934], ["Mo", "2b", 0, 0.5, 0.6476], ["Cr", "2b", 0, 0.5, 0.2536], ["B", "2a", 0, 0, 0.5445], ["B", "2a", 0, 0, 0.8489], ["B", "2b", 0, 0.5, 0.1072], ["B", "2b", 0, 0.5, 0.7883]], "relaxed_in": "r²SCAN", "starting_structure": "a calculated one from the Open Quantum Materials Database"}, "ground_state": {"method": "r²SCAN", "program": "our DFT code", "energy_above_hull_meV_per_atom": 12, "magnetic_order": "antiferromagnetic"}, "run_times": {"this_property": ["Our DFT code, r²SCAN single point with Bader charges (16 atoms, 540 k-points, spin-polarised): 57 s on 16 vCPUs (AMD EPYC)."]}}